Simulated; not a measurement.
{"formula": "Li2CoF4", "space_group": "C2/m", "property": "refractive index and optical absorption", "method": {"name": "r²SCAN+U by independent particles, moved to HSE06's gap, without excitons, local fields, phonons or spin–orbit coupling", "program": "dft", "known_error": "We have no test on magnets, and in our tests on 54 other crystals with direct gaps over 1.2 eV, it missed the refractive index measured below the gap by 3% on average."}, "notes": ["In a magnet one shift for all transitions is crude, and those within an ion's own shell, which colour many such crystals, are missing.", "The onsets share the error of HSE06's gap. In our tests on 44 magnetic insulators of 3d metals, HSE06 missed the measured gap, mostly an edge of absorption, by 0.7 eV on average, and was usually too wide.", "The remaining notes are on the crystal's structure and ground state.", "In our tests on five chlorides and bromides, the gap in r²SCAN with a U was up to 1.5 eV too narrow. We have tested no fluoride, whose gap may be several eV too narrow.", "r²SCAN+U can choose the wrong magnetic order, or give one to a crystal that really has none.", "With a U, an order of the d orbitals can distort a crystal far more than it really does."], "caution": "Some of these results are doubtful; see the notes after them.", "structure": {"cell": {"a": 10.061, "b": 6.055, "c": 5.807, "beta": 124.92}, "sites": [["Li", "2a", 0, 0, 0], ["Li", "2c", 0, 0, 0.5], ["Li", "4i", 0.3843, 0, 0.6336], ["Co", "4e", 0.25, 0.25, 0], ["F", "4i", 0.2451, 0, 0.7566], ["F", "4i", 0.2471, 0, 0.2351], ["F", "8j", 0.0078, 0.2335, 0.7581]], "relaxed_in": "r²SCAN+U (U = 2.3 eV on Co)", "starting_structure": "a guess, made by putting other elements into another crystal's structure, and relaxing or resizing it with learned potentials"}, "values": {"refractive_index_at_long_wavelengths": 1.44, "electronic_permittivity": 2.09, "refractive_index_at_589_nm": 1.45, "refractive_index_at_589_nm_by_polarisation": {"at 5° from c": 1.44, "along b": 1.46, "nearly perpendicular to the bc plane": 1.46}, "birefringence_at_long_wavelengths": 0.017, "birefringence_at_589_nm": 0.018, "abbe_number": 84, "onset_of_direct_absorption_at_1_per_μm_eV": 6.54, "onset_above_band_gap_eV": 1.61, "onset_of_direct_absorption_at_10_per_μm_eV": 8.08, "direct_absorption_at_589_nm_per_μm": 0, "efficiency_of_an_ideal_solar_cell_0.5_μm_thick_by_direct_absorption_percent": 0.0}, "ground_state": {"method": "r²SCAN+U", "program": "dft", "energy_above_hull_meV_per_atom": 20, "magnetic_order": "antiferromagnetic", "kind_of_order_is_decided_in_this_method": false}, "notes_on_the_results": {"notes": ["Every transition is moved up by 1.13 eV, which makes the least direct gap 4.93 eV, as in HSE06. That is also its band gap.", "The transition across r²SCAN+U's least direct gap is forbidden or nearly so: its Kane energy 2|p|²/m is under 0.01 eV. No transition at that point up to 3.0 eV higher has a mean Kane energy of 1 eV.", "Direct absorption that is under 1 per μm, but can still matter in a thick piece, begins at the least direct gap of 4.93 eV.", "Some polarisation reaches 1 per μm at 4.98 eV, but from 5.47 to 6.34 eV none does, and only at 7.03 eV do they all. The first polarisation lies along b and the last along c, 90° apart. In between, the strongest absorption falls back to 0.04 per μm, at 5.86 eV.", "Up to 12 eV, the mean ε₂, smoothed by 0.1 eV, has peaks of 0.36 at 8.1 eV and 1.7 at 9.8 eV.", "A weaker band lies below the main absorption, and the onset at 1 per μm may be either's.", "The remaining notes are on the crystal's structure and ground state.", "The crystal's structure is within 0.1 Å of space group Imma.", "The crystal's relaxation began in space group Imma with 14 atoms in the primitive cell, and didn't keep that symmetry.", "The magnetic order is undecided, since the lowest states are too close to rank with confidence.", "The gap depends on the order: in r²SCAN+U and on the same k-points, another state, with a net moment of 3.0 μB per formula unit, has a gap that is 0.07 eV narrower."]}, "run_times": {"this_property": ["HSE06 single point with band energies (28 atoms, 24 k-points, bands at 5 k-points, spin-polarised): 41 s on 16 vCPUs (AMD EPYC).", "r²SCAN+U single point with independent-particle optics (28 atoms, 144 k-points, 72-point k-mesh for the optics, 192 bands, k·p interpolation between the k-points, spin-polarised): 1.8 min on 16 vCPUs (Intel Xeon).", "r²SCAN+U single point with independent-particle optics (28 atoms, 144 k-points, 1 k-point for the optics, 64 empty bands, spin-polarised): 3.7 min on 16 vCPUs (Intel Xeon).", "Together these used 99 vCPU-minutes."]}}